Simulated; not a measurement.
{"formula": "Cs2SiSe3", "space_group": "C2/m", "property": "spin–orbit splittings at the band edges", "method": {"name": "r²SCAN with spin–orbit coupling", "program": "dft", "known_error": "In our tests on 11 semiconductors with no atom heavier than tellurium, r²SCAN's split-off energies were typically 5% under the measured ones (in Carrier and Wei, arXiv:cond-mat/0403409), while its gaps are usually too narrow, and its spin splittings have had only one test against measurement (Sakano et al., arXiv:1205.3005)."}, "notes": ["The bands, and so the gap, were made self-consistent with spin–orbit coupling, with no atom moved.", "The crystal has an inversion, which with time reversal keeps every level twofold, so no band's spins are split.", "Coordinates of k are in the reciprocal axes of the conventional cell.", "The remaining notes are on the crystal's structure and ground state.", "The gap in r²SCAN+rVV10 is typically 20 to 30% too narrow, by our tests."], "structure": {"cell": {"a": 13.979, "b": 7.361, "c": 10.169, "beta": 123.95}, "sites": [["Cs", "4i", 0.0825, 0, 0.36], ["Cs", "4i", 0.2978, 0, 0.1821], ["Si", "4i", 0.387, 0, 0.822], ["Se", "4g", 0, 0.2654, 0], ["Se", "4i", 0.2118, 0, 0.776], ["Se", "4i", 0.3937, 0, 0.6092]], "relaxed_in": "r²SCAN+rVV10", "starting_structure": "a calculated one, made by putting other elements into a structure from the Materials Project or the Crystallography Open Database and relaxing it with the learned potential PET-OMat"}, "values": {"r²SCAN_gap_without_the_coupling_eV": 2.62, "r²SCAN_gap_with_the_coupling_eV": 2.62, "valence_top_at": "Γ", "conduction_bottom_at": "zone-boundary point k = (1, 0, −0.5)", "valence_spin_splitting_meV": 0, "valence_spin_splitting_coefficient_α_eV_Å": 0, "conduction_spin_splitting_meV": 0, "conduction_spin_splitting_coefficient_α_eV_Å": 0}, "ground_state": {"method": "r²SCAN+rVV10", "program": "dft", "energy_above_hull_meV_per_atom": 0, "magnetic_order": "none"}, "notes_on_the_results": {"notes": ["Without the coupling, neither edge is a threefold level that lies clear of the other bands, so no split-off energy is given."]}, "run_times": {"this_property": ["r²SCAN single point, 2 runs (12 atoms): 16 s (3×3×3 k-mesh) and 37 s (100 k-points) on 4 vCPUs (Intel Xeon).", "r²SCAN single point with band energies (12 atoms, 3×3×3 k-mesh, bands at 66 k-points): 11 s on 16 vCPUs (AMD EPYC).", "r²SCAN single point with band energies (12 atoms, 3×3×3 k-mesh, bands at 22 k-points): 25 s on 4 vCPUs (Intel Xeon).", "r²SCAN+SOC single point with band energies (12 atoms, 3×3×3 k-mesh, with a search for the band edges over many further k-points): 16 s on 16 vCPUs (AMD EPYC).", "Together these used 12 vCPU-minutes."]}}